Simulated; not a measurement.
{"material": "Pd₃B on 6H-SiC(000-1)", "family": "contacts to silicon carbide", "design": {"semiconductor": "6H-SiC", "face": "(000-1)", "contact": "Pd3B"}, "name": "Pd₃B on 6H-SiC(000-1)", "semiconductor": "6H-SiC", "semiconductor_face": "(000-1)", "contact": "Pd3B", "contact_structure": "relaxed from COD 1511295", "contact_space_group": "Pnma", "spin": "none, so any magnetic order is left out", "terminating_element": null, "segregated_element": null, "method": "Periodic cells of alternating semiconductor and contact, each with two interfaces and its own orientation of the contact, which takes the strain. The learned potential PET-MAD chose each cell's endings and arrangement. Our DFT code then relaxed all but the semiconductor's middle in r²SCAN (PAW, 480 eV). A barrier joins r²SCAN's Fermi level to the bulk's HSE06 band edges through the electrostatic potential in that middle, with spin–orbit coupling in the valence edge. It is the named face's, and the interface energy is the mean of that face's and the opposite one's. The interface energy is against the bulk semiconductor and the strained contact, whose strain energy is the learned potential's, at the chemical potentials given, which are in the middle of any range that is left free, and against the pure element for any added atoms. That with no reservoir has each cell at the potentials that favour it least, of those that the two crystals allow. A relaxation has settled once its forces are under 0.12 eV/Å and the next step promises under 0.03 eV, or once they are under 0.35 eV/Å and two steps have gained under 0.03 eV.", "check_against_measurements": {"summary": "This method failed its comparison with measurements on such contacts. Against 8 published barriers of cleanly laid or reacted contacts on bare 6H-SiC, it was 0.39 eV off (root mean square), and 0.18 eV too high on average. Seven more, on oxygen-covered 3C-SiC, were 0.71 eV too low. Over all 15, the difference between two contacts was 0.51 eV off, which is worse than the 0.41 eV of predicting none, and had the right sign in only 12 of 23 pairs that differ by 0.2 eV or more. Most compounds, and interface energies, are unchecked. The calculated gaps are 0.11 to 0.14 eV under the measured ones in Hara's thesis (Kyoto University). So these values are this method's, and aren't known to be a real contact's.", "properties": {}}, "notes": ["on this polar face the barrier is rough, as the potential's slope in the semiconductor's middle is followed in a straight line to the face", "every interface is clean and at 0 K; the search lets the outer 3 to 4 Å of each crystal mix, which for a reactive metal can take up most or all of the contact, as that may be only 11 Å thick", "the search is short and can miss the lowest arrangement, and the barriers have no image lowering or band bending", "the k-mesh is shifted to leave out the zone's centre, so states at a band's very edge aren't sampled; a negative barrier means that the Fermi level lies in the band, and its size is rough", "VASP supplied the band edges' small steps from the k-mesh to the true extrema, and the spin–orbit shift", "the search could add or remove outer atoms, so the element that meets the contact needn't be the one that usually ends this face"], "electron_barrier_eV": 1.27, "hole_barrier_eV": 1.64, "hse06_band_gap_eV": 2.91, "interface_energy_J_per_m2": 1.16, "interface_energy_with_no_reservoir_J_per_m2": 1.71, "values_are": "means over the cells", "cells_without_a_result": 0, "barrier_standard_error_eV": 0.19, "barrier_standard_error_is": "from the 0.27 eV by which such a contact's cells usually scatter", "chemical_potentials_against_the_elements_eV": {"Si": -0.36, "C": -0.36, "Pd": -0.18, "B": -0.55}, "cells": [{"contact_face": "(011)", "contact_strains_percent": [2.0, -2.8], "area_angstrom2": 49.2, "formula": "C48B12Pd44Si54", "electron_barrier_eV": 1.35, "hole_barrier_eV": 1.55, "interface_energy_J_per_m2": 1.18, "rough_electron_barrier_at_the_opposite_face_eV": 1.23, "k_mesh": [6, 4, 1], "largest_force_eV_per_angstrom": 0.095, "relaxation_settled": true, "thickest_mixed_layer_angstrom": 0.6, "contact_atoms": 56, "contact_atoms_over_3.6_angstrom_from_the_semiconductors": 36, "structure_from_the_learned_potential": {"lattice_angstrom": [[4.615, 2.664, 0.0], [-4.615, 7.993, 0.0], [0.608, -0.003, 37.029]], "species": ["Pd", "Pd", "B", "B", "Pd", "Pd", "Pd", "Pd", "Pd", "Pd", "Si", "Pd", "Pd", "Si", "Si", "Si", "Si", "Si", "Si", "C", "C", "C", "C", "C", "C", "Si", "Si", "Si", "Si", "Si", "Si", "C", "C", "C", "C", "C", "C", "Si", "Si", "Si", "Si", "Si", "Si", "C", "C", "C", "C", "C", "C", "Si", "Si", "Si", "Si", "Si", "Si", "C", "C", "C", "C", "C", "C", "Si", "Si", "Si", "Si", "Si", "Si", "C", "C", "C", "C", "C", "C", "Si", "Si", "Si", "Si", "Si", "Si", "C", "C", "C", "C", "C", "C", "Si", "Si", "Si", "Si", "Si", "Si", "C", "C", "C", "C", "C", "C", "Si", "Si", "Si", "Si", "Si", "Si", "C", "C", "C", "C", "C", "C", "Si", "Si", "Si", "Si", "Pd", "Si", "Pd", "Pd", "Pd", "Pd", "Pd", "Pd", "Pd", "B", "B", "Pd", "Pd", "Pd", "Pd", "B", "B", "Pd", "Pd", "Pd", "Pd", "Pd", "Pd", "Pd", "Pd", "B", "B", "Pd", "Pd", "Pd", "Pd", "B", "B", "Pd", "Pd", "Pd", "Pd", "Pd", "Pd", "Pd", "Pd", "B", "B", "Pd", "Pd"], "cartesian_positions_angstrom": [[2.094, 5.115, -14.823], [-3.447, 6.703, -14.659], [-0.703, 1.388, -14.272], [0.713, 7.117, -14.402], [-1.192, 8.203, -14.435], [0.133, 3.36, -13.966], [2.667, 2.419, -12.948], [-2.211, 4.796, -12.967], [0.584, 0.792, -12.709], [0.157, 5.958, -12.647], [-2.141, 7.134, -12.643], [2.87, 4.959, -12.239], [0.015, 8.707, -12.066], [-1.564, 4.421, -10.518], [-0.039, 1.769, -10.457], [1.561, 4.479, -10.366], [0.0, 7.031, -10.347], [3.042, 1.82, -10.471], [-3.052, 7.126, -10.344], [0.009, 3.564, -9.848], [3.075, 3.546, -9.732], [1.528, 0.912, -9.787], [-0.016, 8.887, -9.766], [1.548, 6.232, -9.712], [-1.546, 6.184, -9.742], [0.002, 3.556, -7.911], [3.081, 3.551, -7.856], [1.546, 6.224, -7.842], [-1.542, 6.203, -7.858], [1.536, 0.9, -7.878], [-0.007, 8.88, -7.868], [-1.526, 2.669, -7.252], [1.534, 2.669, -7.256], [0.003, 5.322, -7.252], [-1.543, 7.993, -7.256], [0.006, 10.655, -7.252], [1.531, 7.998, -7.236], [-3.078, 5.331, -5.343], [-1.541, 7.994, -5.352], [-1.532, 2.67, -5.352], [0.0, 5.324, -5.352], [0.002, -0.002, -5.351], [1.537, 2.668, -5.355], [-0.003, 8.88, -4.718], [1.537, 0.89, -4.723], [1.538, 6.216, -4.72], [-1.537, 6.217, -4.72], [3.078, 3.555, -4.724], [0.003, 3.552, -4.715], [0.0, 8.882, -2.831], [1.538, 0.888, -2.831], [1.538, 6.217, -2.831], [-1.538, 6.217, -2.831], [3.077, 3.553, -2.831], [0.0, 3.553, -2.831], [-1.538, 9.77, -2.204], [0.0, 1.776, -2.204], [0.0, 7.105, -2.204], [-3.077, 7.105, -2.204], [1.538, 4.441, -2.204], [-1.538, 4.441, -2.204], [-1.538, 9.77, -0.317], [0.0, 1.776, -0.317], [0.0, 7.105, -0.317], [-3.077, 7.105, -0.317], [1.538, 4.441, -0.317], [-1.538, 4.441, -0.317], [-3.077, 5.329, 0.307], [-1.538, 7.993, 0.307], [-1.538, 2.664, 0.307], [0.0, 5.329, 0.307], [0.0, 0.0, 0.307], [1.538, 2.664, 0.307], [-3.077, 5.329, 2.2], [-1.538, 7.993, 2.2], [-1.538, 2.664, 2.2], [0.0, 5.329, 2.2], [0.0, 0.0, 2.2], [1.538, 2.664, 2.2], [-1.538, 9.77, 2.831], [0.0, 1.776, 2.831], [0.0, 7.105, 2.831], [-3.077, 7.105, 2.831], [1.538, 4.441, 2.831], [-1.538, 4.441, 2.831], [-1.531, 9.766, 4.711], [-0.002, 1.773, 4.692], [-0.006, 7.104, 4.744], [-3.074, 7.092, 4.724], [1.53, 4.443, 4.72], [-1.545, 4.439, 4.726], [0.007, 8.878, 5.388], [1.538, 0.881, 5.291], [1.534, 6.226, 5.383], [-1.542, 6.205, 5.402], [3.078, 3.554, 5.31], [-0.013, 3.543, 5.323], [1.527, 0.91, 7.152], [-0.0, 3.501, 7.2], [3.066, 3.538, 7.19], [1.548, 6.219, 7.29], [0.012, 8.903, 7.302], [-1.541, 6.207, 7.328], [1.544, 2.655, 7.746], [-1.568, 8.022, 7.837], [0.015, 0.04, 7.828], [0.021, 5.272, 7.853], [3.069, 5.297, 7.856], [-3.084, 5.336, 8.013], [-1.899, 8.385, 9.632], [0.301, 4.816, 9.638], [0.134, 0.501, 9.69], [3.068, 4.9, 9.737], [1.627, 2.682, 9.893], [1.469, 8.004, 9.99], [-0.502, 6.715, 10.707], [-0.456, 9.414, 11.099], [-1.334, 4.106, 11.125], [1.36, 4.842, 11.782], [-2.711, 7.845, 11.815], [-0.484, 1.522, 12.153], [1.195, 7.749, 12.629], [0.17, 3.416, 12.87], [-0.883, 8.146, 12.973], [2.056, 2.403, 12.953], [-0.922, 6.005, 13.314], [-1.629, 3.353, 13.938], [-0.012, 9.845, 13.932], [3.018, 3.795, 14.21], [-2.729, 6.105, 14.472], [-2.116, 8.128, 14.64], [0.932, 4.373, 14.596], [0.231, 1.698, 15.164], [0.621, 7.244, 15.27], [-1.406, 5.432, 16.049], [2.779, 2.601, 16.034], [2.584, 5.363, 16.644], [-3.769, 7.104, 16.629], [1.436, 1.169, 16.918], [0.522, 5.828, 16.892], [-1.276, 8.068, 17.254], [0.462, 3.682, 17.283], [-0.288, 1.126, 18.183], [1.372, 7.369, 18.047], [-0.38, 9.63, 18.38], [-1.314, 3.619, 18.496], [-0.72, 5.654, 18.794], [2.225, 2.1, 18.813], [-3.109, 7.385, 19.406], [1.974, 4.84, 19.396], [-0.09, 3.113, 20.22], [-0.471, 8.222, 19.974], [3.885, 2.862, 21.124], [-2.501, 4.643, 20.677], [-1.622, 6.571, 20.633], [1.83, 3.495, 21.102], [0.014, 5.672, 21.6], [1.679, 1.345, 21.475]]}, "structure_relaxed_in_r2scan": {"lattice_angstrom": [[4.615, 2.664, 0.0], [-4.615, 7.993, 0.0], [0.604, -0.022, 36.993]], "species": ["Pd", "Pd", "B", "B", "Pd", "Pd", "Pd", "Pd", "Pd", "Pd", "Si", "Pd", "Pd", "Si", "Si", "Si", "Si", "Si", "Si", "C", "C", "C", "C", "C", "C", "Si", "Si", "Si", "Si", "Si", "Si", "C", "C", "C", "C", "C", "C", "Si", "Si", "Si", "Si", "Si", "Si", "C", "C", "C", "C", "C", "C", "Si", "Si", "Si", "Si", "Si", "Si", "C", "C", "C", "C", "C", "C", "Si", "Si", "Si", "Si", "Si", "Si", "C", "C", "C", "C", "C", "C", "Si", "Si", "Si", "Si", "Si", "Si", "C", "C", "C", "C", "C", "C", "Si", "Si", "Si", "Si", "Si", "Si", "C", "C", "C", "C", "C", "C", "Si", "Si", "Si", "Si", "Si", "Si", "C", "C", "C", "C", "C", "C", "Si", "Si", "Si", "Si", "Pd", "Si", "Pd", "Pd", "Pd", "Pd", "Pd", "Pd", "Pd", "B", "B", "Pd", "Pd", "Pd", "Pd", "B", "B", "Pd", "Pd", "Pd", "Pd", "Pd", "Pd", "Pd", "Pd", "B", "B", "Pd", "Pd", "Pd", "Pd", "B", "B", "Pd", "Pd", "Pd", "Pd", "Pd", "Pd", "Pd", "Pd", "B", "B", "Pd", "Pd"], "cartesian_positions_angstrom": [[2.08, 5.065, -14.823], [-3.502, 6.726, -14.656], [-0.672, 1.38, -14.292], [0.704, 7.031, -14.417], [-1.187, 8.131, -14.413], [0.103, 3.358, -13.989], [2.669, 2.458, -12.957], [-2.301, 4.763, -13.011], [0.595, 0.803, -12.704], [0.084, 5.923, -12.641], [-2.19, 7.084, -12.636], [2.878, 4.965, -12.248], [-0.07, 8.706, -12.067], [-1.547, 4.436, -10.538], [-0.031, 1.773, -10.471], [1.572, 4.48, -10.374], [0.013, 7.032, -10.351], [3.044, 1.838, -10.459], [-3.034, 7.134, -10.346], [0.018, 3.568, -9.835], [3.085, 3.554, -9.716], [1.54, 0.919, -9.777], [-0.002, 8.891, -9.776], [1.56, 6.237, -9.714], [-1.538, 6.189, -9.729], [0.009, 3.561, -7.909], [3.083, 3.553, -7.851], [1.551, 6.227, -7.848], [-1.539, 6.205, -7.858], [1.543, 0.907, -7.88], [-0.004, 8.883, -7.877], [-1.522, 2.671, -7.245], [1.537, 2.674, -7.242], [0.008, 5.327, -7.243], [-1.538, 7.995, -7.254], [0.013, 10.658, -7.248], [1.531, 8.002, -7.232], [-3.079, 5.332, -5.345], [-1.538, 7.995, -5.355], [-1.529, 2.67, -5.352], [0.003, 5.326, -5.351], [0.006, -0.002, -5.352], [1.538, 2.669, -5.351], [-0.002, 8.882, -4.717], [1.54, 0.89, -4.72], [1.541, 6.218, -4.719], [-1.537, 6.218, -4.72], [3.082, 3.555, -4.722], [0.004, 3.555, -4.713], [0.0, 8.882, -2.831], [1.538, 0.888, -2.831], [1.538, 6.217, -2.831], [-1.538, 6.217, -2.831], [3.077, 3.553, -2.831], [0.0, 3.553, -2.831], [-1.538, 9.77, -2.204], [0.0, 1.776, -2.204], [0.0, 7.105, -2.204], [-3.077, 7.105, -2.204], [1.538, 4.441, -2.204], [-1.538, 4.441, -2.204], [-1.538, 9.77, -0.317], [0.0, 1.776, -0.317], [0.0, 7.105, -0.317], [-3.077, 7.105, -0.317], [1.538, 4.441, -0.317], [-1.538, 4.441, -0.317], [-3.077, 5.329, 0.307], [-1.538, 7.993, 0.307], [-1.538, 2.664, 0.307], [0.0, 5.329, 0.307], [0.0, 0.0, 0.307], [1.538, 2.664, 0.307], [-3.077, 5.329, 2.2], [-1.538, 7.993, 2.2], [-1.538, 2.664, 2.2], [0.0, 5.329, 2.2], [0.0, 0.0, 2.2], [1.538, 2.664, 2.2], [-1.538, 9.77, 2.831], [0.0, 1.776, 2.831], [0.0, 7.105, 2.831], [-3.077, 7.105, 2.831], [1.538, 4.441, 2.831], [-1.538, 4.441, 2.831], [-1.53, 9.767, 4.711], [-0.001, 1.774, 4.695], [-0.004, 7.106, 4.748], [-3.07, 7.096, 4.727], [1.537, 4.442, 4.723], [-1.544, 4.444, 4.73], [0.008, 8.884, 5.384], [1.541, 0.886, 5.291], [1.538, 6.225, 5.378], [-1.54, 6.21, 5.403], [3.084, 3.55, 5.31], [-0.01, 3.544, 5.321], [1.532, 0.909, 7.15], [0.008, 3.503, 7.201], [3.074, 3.542, 7.189], [1.551, 6.21, 7.286], [0.015, 8.907, 7.303], [-1.539, 6.207, 7.332], [1.555, 2.655, 7.747], [-1.569, 8.024, 7.844], [0.024, 0.052, 7.828], [0.026, 5.271, 7.854], [3.077, 5.293, 7.855], [-3.083, 5.331, 8.013], [-1.881, 8.433, 9.632], [0.286, 4.802, 9.64], [0.116, 0.502, 9.696], [3.079, 4.909, 9.743], [1.635, 2.688, 9.881], [1.474, 7.976, 9.978], [-0.5, 6.724, 10.694], [-0.43, 9.402, 11.114], [-1.349, 4.126, 11.129], [1.349, 4.857, 11.772], [-2.715, 7.863, 11.788], [-0.499, 1.527, 12.162], [1.191, 7.728, 12.678], [0.183, 3.416, 12.884], [-0.901, 8.16, 12.969], [2.045, 2.411, 12.928], [-0.944, 6.031, 13.316], [-1.613, 3.361, 13.96], [-0.019, 9.838, 13.942], [3.034, 3.811, 14.183], [-2.76, 6.102, 14.509], [-2.132, 8.129, 14.623], [0.931, 4.395, 14.584], [0.257, 1.708, 15.141], [0.578, 7.236, 15.292], [-1.43, 5.408, 16.04], [2.79, 2.629, 16.013], [2.575, 5.363, 16.647], [-3.768, 7.11, 16.626], [1.428, 1.198, 16.9], [0.51, 5.809, 16.879], [-1.293, 8.098, 17.244], [0.446, 3.68, 17.272], [-0.303, 1.114, 18.159], [1.365, 7.356, 18.045], [-0.382, 9.638, 18.389], [-1.324, 3.623, 18.503], [-0.75, 5.675, 18.756], [2.209, 2.101, 18.797], [-3.079, 7.37, 19.369], [1.926, 4.84, 19.371], [-0.115, 3.071, 20.213], [-0.451, 8.233, 19.96], [3.929, 2.874, 21.044], [-2.484, 4.642, 20.673], [-1.621, 6.611, 20.663], [1.83, 3.452, 21.03], [0.017, 5.622, 21.523], [1.738, 1.343, 21.467]]}}, {"contact_face": "(010)", "contact_strains_percent": [-2.8, -5.0], "area_angstrom2": 49.2, "formula": "C48B12Pd42Si54", "electron_barrier_eV": 1.18, "hole_barrier_eV": 1.73, "interface_energy_J_per_m2": 1.14, "rough_electron_barrier_at_the_opposite_face_eV": 0.83, "k_mesh": [6, 4, 1], "largest_force_eV_per_angstrom": 0.045, "relaxation_settled": true, "thickest_mixed_layer_angstrom": 0.0, "contact_atoms": 54, "contact_atoms_over_3.6_angstrom_from_the_semiconductors": 40, "structure_from_the_learned_potential": {"lattice_angstrom": [[4.615, 2.664, 0.0], [-4.615, 7.993, 0.0], [1.788, 0.124, 36.278]], "species": ["B", "B", "Pd", "Pd", "Pd", "Pd", "B", "B", "Pd", "Pd", "Pd", "Pd", "Pd", "Pd", "Si", "Si", "Si", "Si", "Si", "Si", "C", "C", "C", "C", "C", "C", "Si", "Si", "Si", "Si", "Si", "Si", "C", "C", "C", "C", "C", "C", "Si", "Si", "Si", "Si", "Si", "Si", "C", "C", "C", "C", "C", "C", "Si", "Si", "Si", "Si", "Si", "Si", "C", "C", "C", "C", "C", "C", "Si", "Si", "Si", "Si", "Si", "Si", "C", "C", "C", "C", "C", "C", "Si", "Si", "Si", "Si", "Si", "Si", "C", "C", "C", "C", "C", "C", "Si", "Si", "Si", "Si", "Si", "Si", "C", "C", "C", "C", "C", "C", "Si", "Si", "Si", "Si", "Si", "Si", "C", "C", "C", "C", "C", "C", "Si", "Si", "Si", "Si", "Si", "Si", "Pd", "Pd", "Pd", "Pd", "Pd", "Pd", "Pd", "Pd", "Pd", "B", "Pd", "B", "B", "B", "Pd", "Pd", "Pd", "Pd", "Pd", "Pd", "Pd", "Pd", "Pd", "Pd", "Pd", "Pd", "Pd", "Pd", "B", "B", "B", "B", "Pd", "Pd", "Pd", "Pd", "Pd", "Pd", "Pd", "Pd"], "cartesian_positions_angstrom": [[1.172, 6.228, -14.44], [-1.717, 5.905, -14.434], [-3.298, 7.335, -14.31], [1.621, 4.146, -14.311], [-1.263, 3.673, -14.307], [-0.536, 7.742, -14.307], [0.498, 2.337, -14.17], [-0.812, 9.933, -14.156], [4.061, 3.742, -12.779], [2.18, 1.665, -12.773], [1.317, 6.282, -12.317], [-1.604, 6.011, -12.311], [0.193, 3.631, -12.054], [0.15, 9.03, -12.055], [3.038, 1.804, -10.455], [0.002, 1.733, -10.46], [0.001, 7.121, -10.41], [-1.526, 4.437, -10.409], [1.552, 4.449, -10.355], [-3.064, 7.116, -10.357], [3.071, 3.559, -9.775], [-3.078, 8.877, -9.775], [-1.525, 6.224, -9.775], [1.549, 6.229, -9.776], [-0.004, 3.533, -9.739], [-0.02, 8.89, -9.74], [3.076, 3.554, -7.87], [-3.078, 8.884, -7.87], [-1.533, 6.219, -7.858], [0.002, 3.547, -7.857], [1.541, 6.223, -7.858], [-0.007, 8.889, -7.857], [0.004, 5.329, -7.258], [1.539, 7.999, -7.26], [1.539, 2.664, -7.253], [3.074, 5.33, -7.254], [-1.541, 7.993, -7.254], [-0.002, 0.004, -7.254], [-3.075, 5.332, -5.349], [-1.539, 7.994, -5.348], [-1.538, 2.664, -5.348], [0.004, 5.33, -5.348], [-0.001, 0.002, -5.35], [1.54, 2.663, -5.349], [0.001, 8.881, -4.726], [1.538, 0.887, -4.725], [1.54, 6.22, -4.726], [-1.536, 6.217, -4.726], [3.076, 3.553, -4.725], [0.0, 3.553, -4.727], [0.0, 8.882, -2.831], [1.538, 0.888, -2.831], [1.538, 6.217, -2.831], [-1.538, 6.217, -2.831], [3.077, 3.553, -2.831], [0.0, 3.553, -2.831], [-1.538, 9.77, -2.204], [0.0, 1.776, -2.204], [0.0, 7.105, -2.204], [-3.077, 7.105, -2.204], [1.538, 4.441, -2.204], [-1.538, 4.441, -2.204], [-1.538, 9.77, -0.317], [0.0, 1.776, -0.317], [0.0, 7.105, -0.317], [-3.077, 7.105, -0.317], [1.538, 4.441, -0.317], [-1.538, 4.441, -0.317], [-3.077, 5.329, 0.307], [-1.538, 7.993, 0.307], [-1.538, 2.664, 0.307], [0.0, 5.329, 0.307], [0.0, 0.0, 0.307], [1.538, 2.664, 0.307], [-3.077, 5.329, 2.2], [-1.538, 7.993, 2.2], [-1.538, 2.664, 2.2], [0.0, 5.329, 2.2], [0.0, 0.0, 2.2], [1.538, 2.664, 2.2], [-1.538, 9.77, 2.831], [0.0, 1.776, 2.831], [0.0, 7.105, 2.831], [-3.077, 7.105, 2.831], [1.538, 4.441, 2.831], [-1.538, 4.441, 2.831], [-1.539, 9.769, 4.719], [-0.002, 1.779, 4.718], [0.001, 7.104, 4.712], [-3.076, 7.103, 4.712], [1.541, 4.435, 4.718], [-1.537, 4.438, 4.72], [0.002, 8.882, 5.344], [1.529, 0.885, 5.34], [1.533, 6.207, 5.341], [-1.535, 6.215, 5.344], [3.084, 3.552, 5.362], [0.004, 3.556, 5.362], [1.526, 0.881, 7.221], [1.529, 6.206, 7.223], [-0.001, 8.872, 7.23], [-1.544, 6.215, 7.231], [3.095, 3.554, 7.261], [0.013, 3.564, 7.261], [1.53, 7.977, 7.822], [-1.554, 7.99, 7.822], [1.554, 2.659, 7.848], [-1.532, 2.676, 7.85], [-4.607, 7.975, 7.91], [-0.009, 5.341, 7.912], [-1.665, 8.345, 9.661], [-2.832, 5.042, 9.663], [1.809, 2.423, 9.703], [-1.611, 3.013, 9.706], [-0.11, 10.41, 9.833], [-0.272, 5.348, 9.834], [3.115, 3.844, 11.071], [0.275, 3.429, 11.073], [-0.076, 7.383, 11.07], [-2.869, 6.899, 11.072], [1.672, 5.766, 12.337], [1.221, 1.22, 12.35], [-0.66, 9.723, 12.445], [-1.136, 5.217, 12.442], [1.107, 8.105, 13.833], [-3.805, 7.593, 13.853], [-1.657, 7.559, 13.844], [0.059, 6.233, 13.84], [-1.493, 3.573, 13.829], [2.356, 2.232, 13.846], [3.44, 4.138, 13.873], [0.696, 3.559, 13.869], [1.605, 5.822, 15.259], [-0.704, 9.813, 15.294], [-1.072, 5.122, 15.278], [1.229, 1.141, 15.282], [2.12, 3.47, 16.482], [-0.189, 7.445, 16.484], [-0.563, 2.756, 16.503], [-2.852, 6.756, 16.466], [0.352, 5.028, 17.885], [-1.957, 9.031, 17.901], [-2.387, 4.443, 17.877], [-0.071, 0.433, 17.91], [2.547, 4.998, 17.96], [0.242, 9.009, 17.882], [1.012, 2.345, 17.896], [-1.312, 6.361, 17.939], [-0.498, 2.718, 19.358], [-2.9, 6.829, 19.333], [2.169, 3.379, 19.343], [-0.195, 7.52, 19.351], [1.588, 5.749, 20.37], [-0.647, 9.842, 20.747], [-1.141, 5.148, 20.373], [1.29, 1.154, 20.742]]}, "structure_relaxed_in_r2scan": {"lattice_angstrom": [[4.615, 2.664, 0.0], [-4.615, 7.993, 0.0], [1.769, 0.112, 36.285]], "species": ["B", "B", "Pd", "Pd", "Pd", "Pd", "B", "B", "Pd", "Pd", "Pd", "Pd", "Pd", "Pd", "Si", "Si", "Si", "Si", "Si", "Si", "C", "C", "C", "C", "C", "C", "Si", "Si", "Si", "Si", "Si", "Si", "C", "C", "C", "C", "C", "C", "Si", "Si", "Si", "Si", "Si", "Si", "C", "C", "C", "C", "C", "C", "Si", "Si", "Si", "Si", "Si", "Si", "C", "C", "C", "C", "C", "C", "Si", "Si", "Si", "Si", "Si", "Si", "C", "C", "C", "C", "C", "C", "Si", "Si", "Si", "Si", "Si", "Si", "C", "C", "C", "C", "C", "C", "Si", "Si", "Si", "Si", "Si", "Si", "C", "C", "C", "C", "C", "C", "Si", "Si", "Si", "Si", "Si", "Si", "C", "C", "C", "C", "C", "C", "Si", "Si", "Si", "Si", "Si", "Si", "Pd", "Pd", "Pd", "Pd", "Pd", "Pd", "Pd", "Pd", "Pd", "B", "Pd", "B", "B", "B", "Pd", "Pd", "Pd", "Pd", "Pd", "Pd", "Pd", "Pd", "Pd", "Pd", "Pd", "Pd", "Pd", "Pd", "B", "B", "B", "B", "Pd", "Pd", "Pd", "Pd", "Pd", "Pd", "Pd", "Pd"], "cartesian_positions_angstrom": [[1.201, 6.226, -14.456], [-1.707, 5.939, -14.457], [-3.301, 7.357, -14.326], [1.634, 4.137, -14.342], [-1.219, 3.633, -14.352], [-0.552, 7.806, -14.347], [0.537, 2.31, -14.199], [-0.821, 9.99, -14.212], [4.138, 3.743, -12.805], [2.228, 1.729, -12.811], [1.314, 6.298, -12.379], [-1.582, 5.985, -12.379], [0.204, 3.639, -12.083], [0.172, 9.017, -12.075], [3.02, 1.803, -10.476], [-0.006, 1.718, -10.474], [0.004, 7.099, -10.418], [-1.541, 4.445, -10.418], [1.547, 4.452, -10.35], [-3.063, 7.109, -10.348], [3.064, 3.554, -9.763], [-3.082, 8.872, -9.763], [-1.529, 6.22, -9.75], [1.547, 6.224, -9.747], [-0.012, 3.528, -9.754], [-0.028, 8.884, -9.758], [3.073, 3.553, -7.876], [-3.078, 8.879, -7.876], [-1.534, 6.219, -7.856], [-0.0, 3.541, -7.871], [1.543, 6.221, -7.854], [-0.011, 8.888, -7.874], [0.003, 5.324, -7.251], [1.534, 8.0, -7.252], [1.538, 2.661, -7.248], [3.076, 5.328, -7.242], [-1.54, 7.994, -7.244], [-0.004, 0.002, -7.249], [-3.08, 5.331, -5.351], [-1.539, 7.994, -5.349], [-1.538, 2.664, -5.348], [0.0, 5.326, -5.35], [-0.002, 0.0, -5.353], [1.538, 2.663, -5.352], [-0.001, 8.883, -4.72], [1.537, 0.887, -4.721], [1.537, 6.218, -4.723], [-1.539, 6.216, -4.723], [3.076, 3.552, -4.721], [0.0, 3.551, -4.72], [0.0, 8.882, -2.831], [1.538, 0.888, -2.831], [1.538, 6.217, -2.831], [-1.538, 6.217, -2.831], [3.077, 3.553, -2.831], [0.0, 3.553, -2.831], [-1.538, 9.77, -2.204], [0.0, 1.776, -2.204], [0.0, 7.105, -2.204], [-3.077, 7.105, -2.204], [1.538, 4.441, -2.204], [-1.538, 4.441, -2.204], [-1.538, 9.77, -0.317], [0.0, 1.776, -0.317], [0.0, 7.105, -0.317], [-3.077, 7.105, -0.317], [1.538, 4.441, -0.317], [-1.538, 4.441, -0.317], [-3.077, 5.329, 0.307], [-1.538, 7.993, 0.307], [-1.538, 2.664, 0.307], [0.0, 5.329, 0.307], [0.0, 0.0, 0.307], [1.538, 2.664, 0.307], [-3.077, 5.329, 2.2], [-1.538, 7.993, 2.2], [-1.538, 2.664, 2.2], [0.0, 5.329, 2.2], [0.0, 0.0, 2.2], [1.538, 2.664, 2.2], [-1.538, 9.77, 2.831], [0.0, 1.776, 2.831], [0.0, 7.105, 2.831], [-3.077, 7.105, 2.831], [1.538, 4.441, 2.831], [-1.538, 4.441, 2.831], [-1.54, 9.771, 4.722], [-0.002, 1.781, 4.72], [-0.003, 7.102, 4.715], [-3.08, 7.103, 4.715], [1.541, 4.435, 4.72], [-1.538, 4.437, 4.722], [-0.002, 8.88, 5.341], [1.528, 0.886, 5.335], [1.532, 6.207, 5.336], [-1.539, 6.214, 5.342], [3.085, 3.553, 5.357], [0.004, 3.558, 5.358], [1.525, 0.883, 7.218], [1.528, 6.205, 7.22], [-0.007, 8.869, 7.229], [-1.55, 6.214, 7.23], [3.095, 3.554, 7.257], [0.012, 3.565, 7.258], [1.526, 7.972, 7.817], [-1.562, 7.989, 7.815], [1.556, 2.663, 7.845], [-1.53, 2.677, 7.847], [-4.608, 7.972, 7.907], [-0.013, 5.342, 7.908], [-1.69, 8.338, 9.656], [-2.851, 5.024, 9.66], [1.823, 2.452, 9.703], [-1.575, 3.012, 9.706], [-0.141, 10.371, 9.826], [-0.315, 5.341, 9.829], [3.14, 3.86, 11.085], [0.306, 3.438, 11.087], [-0.086, 7.391, 11.078], [-2.876, 6.891, 11.078], [1.689, 5.795, 12.371], [1.248, 1.222, 12.4], [-0.642, 9.76, 12.5], [-1.1, 5.221, 12.48], [1.154, 8.128, 13.864], [-3.759, 7.587, 13.881], [-1.613, 7.587, 13.878], [0.081, 6.272, 13.851], [-1.475, 3.59, 13.854], [2.37, 2.248, 13.882], [3.447, 4.155, 13.91], [0.71, 3.572, 13.907], [1.602, 5.83, 15.268], [-0.691, 9.828, 15.31], [-1.058, 5.131, 15.29], [1.235, 1.138, 15.296], [2.128, 3.478, 16.488], [-0.18, 7.46, 16.492], [-0.552, 2.765, 16.505], [-2.84, 6.76, 16.482], [0.355, 5.021, 17.881], [-1.953, 9.023, 17.899], [-2.391, 4.449, 17.871], [-0.08, 0.452, 17.912], [2.544, 5.006, 17.945], [0.225, 9.032, 17.887], [1.015, 2.337, 17.894], [-1.306, 6.347, 17.934], [-0.506, 2.742, 19.349], [-2.898, 6.821, 19.321], [2.165, 3.392, 19.329], [-0.19, 7.504, 19.338], [1.577, 5.756, 20.39], [-0.685, 9.828, 20.699], [-1.148, 5.142, 20.396], [1.26, 1.136, 20.702]]}}], "notes_on_the_results": {"notes": ["the search could add or remove atoms at the chemical potentials given, as if from a reservoir, and the interface energy includes what that gained; had the two crystals been their only source, with pure elements left over, the same cells would give 1.71 J/m², or less if those elements reacted in turn"]}, "run_times": ["structure search with the learned potential PET-MAD, 2 runs (156 to 158 atoms): 723 to 800 s each on 16 vCPUs (AMD EPYC).", "r²SCAN relaxation in our DFT code, 2 runs (156 to 158 atoms): 248 to 405 s each on 16 vCPUs (AMD EPYC, Intel Xeon).", "r²SCAN single point in our DFT code (158 atoms): 1,261 s on 16 vCPUs (Intel Xeon).", "r²SCAN single point in our DFT code (156 atoms): 313 s on 16 vCPUs (Intel Xeon)."]}